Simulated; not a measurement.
{"formula": "Zr2Pd9Sb", "space_group": "P4/mmm", "property": "relaxed structure and formation energy", "method": {"name": "r²SCAN", "program": "dft", "known_error": "On alloys and other crystals with few anions or none in our tests, it missed measured formation enthalpies by 0.05 eV per atom and volumes by 1.5% on average. Its competing phases and elements may have used any of our builds. Put on one zero, their energies agreed within 0.13 meV per atom in nine of ten, but about one magnetic run in fifty ended in another state."}, "notes": ["A learned potential took the relaxation's first steps, and DFT finished it. No distortion of lower symmetry was looked for, except any that an order of spins or orbitals brings, so the crystal may be unstable against one.", "The values with spin–orbit coupling rest on a further run, with no atom moved. All the others leave it out.", "The hull is built from a list of measured and predicted phases of these elements, in the same method. Most of those were relaxed by a learned potential and then loosely by DFT, which in a few left the potential's cell as it was.", "In our tests the cohesive energies of 22 transition metals missed by 0.4 eV per atom on average, and a compound carries its elements' errors in proportion.", "The states at the Fermi level are averaged over about 0.1 eV.", "A label such as Pd1 counts that element's sites, in the structure's order.", "The formation energy is relative to ω-Zr (lower in r²SCAN than its usual form), fcc Pd (ferromagnetic in r²SCAN, unlike the real metal; the moments lower that metal by about 10 meV per Pd atom) and rhombohedral Sb.", "Our list of phases has no other structure of this formula, so none was compared."], "values": {"formation_energy_eV_per_atom": -0.685, "energy_above_hull_meV_per_atom": 22, "cohesive_energy_eV_per_atom": 4.92, "band_gap_eV": 0.0, "states_at_fermi_level_per_eV_per_atom": 0.3, "unenhanced_sommerfeld_coefficient_mJ_per_K2_per_mol_of_atoms": 0.72, "density_g_per_cm3": 10.86, "volume_Å3_per_atom": 16.08, "magnetic_order": "none", "formation_energy_with_spin_orbit_eV_per_atom": -0.681, "band_gap_with_spin_orbit_eV": 0.0, "states_at_fermi_level_with_spin_orbit_per_eV_per_atom": 0.3, "dimensions_of_bonding": 3, "is_polar": false, "nearest_neighbours_Å": {"Zr–Pd": 2.8, "Pd–Pd": 2.81, "Pd–Sb": 2.83}, "neighbours": {"Zr": "12 Pd (4 at 2.80 and 8 at 2.83 Å) [cuboctahedron]", "Pd1": "4 Sb at 2.83 Å and 8 Pd at 2.88 Å [cuboctahedron]", "Pd2": "8 Pd (4 at 2.82 and 4 at 2.83 Å) and 4 Zr at 2.83 Å [cuboctahedron]", "Pd3": "8 Pd (4 at 2.81 and 4 at 2.82 Å) and 4 Zr at 2.83 Å [cuboctahedron]", "Pd4": "2 Zr at 2.80 Å, 8 Pd (2 at 2.81, 4 at 2.83 and 2 at 2.88 Å) and 2 Sb at 2.88 Å [cuboctahedron]", "Sb": "12 Pd (4 at 2.83 and 8 at 2.88 Å) [cuboctahedron]"}, "lowest_mixture_of_other_formulas": [{"formula": "ZrPd3", "space_group": "P6_3/mmc", "share_of_atoms": 0.643, "formation_energy_eV_per_atom": -0.847, "structure_is_from": "the Materials Project"}, {"formula": "Pd20Sb7", "space_group": "R-3", "share_of_atoms": 0.321, "formation_energy_eV_per_atom": -0.439, "structure_is_from": "the Materials Project"}, {"formula": "ZrPd5", "space_group": "Cmmm", "share_of_atoms": 0.036, "formation_energy_eV_per_atom": -0.617, "structure_is_by_analogy": true}], "energy_above_that_mixture_meV_per_atom": 22}, "structure": {"cell": {"a": 4.003, "c": 12.046}, "sites": [["Zr", "2g", 0, 0, 0.3338], ["Pd", "1c", 0.5, 0.5, 0], ["Pd", "2e", 0, 0.5, 0.5], ["Pd", "2h", 0.5, 0.5, 0.3352], ["Pd", "4i", 0, 0.5, 0.1715], ["Sb", "1a", 0, 0, 0]], "relaxed_in": "r²SCAN", "before_relaxation": {"source": "a calculated one from the Alexandria database", "space_group": "P4/mmm", "cell": {"a": 4.04, "c": 12.139}, "sites": [["Zr", "2g", 0, 0, 0.3339], ["Pd", "1c", 0.5, 0.5, 0], ["Pd", "2e", 0, 0.5, 0.5], ["Pd", "2h", 0.5, 0.5, 0.3345], ["Pd", "4i", 0, 0.5, 0.1707], ["Sb", "1a", 0, 0, 0]]}}, "notes_on_the_results": {"notes": ["No lower state came from starting with parallel spins."]}, "run_times": {"relaxation_and_ground_state": ["The learned potential PET-MAD, first guess at the structure, which DFT may not use (12 atoms): 13 s on 4 vCPUs (AMD EPYC).", "r²SCAN single point, 5 runs (12 atoms): from 12 s (243 k-points, light settings) to 26 s (432 k-points) on 4 vCPUs (AMD EPYC), summing to 90 s.", "r²SCAN relaxation (12 atoms, 243 k-points, 5 steps): 9 s on 16 vCPUs (AMD EPYC).", "r²SCAN single point with band energies (12 atoms, 256 k-points, bands at 115 k-points): 12 s on 16 vCPUs (AMD EPYC).", "r²SCAN single point with density of states (12 atoms, 147 k-points, 1,176-point k-mesh for the density of states): 14 s on 16 vCPUs (AMD EPYC).", "r²SCAN+SOC single point with density of states (12 atoms, 147 k-points, 1,176-point k-mesh for the density of states): 43 s on 16 vCPUs (AMD EPYC).", "Together these used 28 vCPU-minutes."]}}